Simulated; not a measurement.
{"step": "cyclo[C(C(C)(CH3))CHCHC(CH3)CHCH]* → cyclo[C(C(C)(CH3))CHCHC(CH2)CHCH]* + H*", "face": "Ru(0001)", "about": "Part of a network of reactions for the thermal atomic layer deposition of Ru on itself. The slab was cut from the crystal at rev-vdW-DF2's lattice (a = 2.711, c = 4.276 Å), and is 6.4 Å thick, with its lowest 50% of atoms held. In rev-vdW-DF2's tests of this slab with Cl, CO and an adatom, a finer k-mesh than the energies' moved an energy of adsorption by up to 0.01 eV (0.5%), a wider cell (where the site was the same) by 0.01 eV (0.6%), and more held layers by 0.07 eV (3.3%), where the percentages are of those energies' mean size.", "method": "Plane-wave PAW DFT in our DFT code. rev-vdW-DF2 made the structures and vibrations, from starts that learned potentials proposed, and r²SCAN+rVV10, optB88-vdW and RPBE are single points on those structures. optB88-vdW is close kin to rev-vdW-DF2, so their agreement shows little, and RPBE has no dispersion, so it binds large fragments too weakly. A star marks what is adsorbed. Each fragment is alone in its cell on a clean face, where a film that grows is crowded and rough. Energies are electronic, with no zero-point energy unless they say so. The slab is Ru100, with its lowest 50 atoms held, in a cell of 1.59 nm² by 25 Å, with a dipole correction. Its k-mesh is 2×2 shifted for structures and 3×3 shifted for energies, which are extrapolated from a Gaussian smearing of 0.2 eV. Each energy had a search for lower electronic states. rev-vdW-DF2's also tested for a magnet, and the other methods have spin only where it found one. Wavenumbers are with the slab held still, so by the reduced mass the stretch of a bond to one of its atoms is too low, by up to about half where that atom is much the lighter. Reactants and products are each at their lowest found, and apart, from runs that aren't among those timed here. Atoms count as bonded within 1.22 times the sum of their covalent radii plus 0.1 Å, and hollows of different stacking aren't told apart.", "search": "The learned potential PET-MAD began 18 scans and 40 guesses with the bonds half made, and refined the lowest, which it also tried at 24 other places. Another learned potential climbed from 32 copies of the lowest tops. DFT tried 2 of the lowest paths, and a lower one may exist. Moves between sites and conformers are taken to be faster than the step. One calculator jumped between all these structures, which is the likely cause of any warning on its trajectory's energy.", "known_errors": ["Against 15 barriers of small molecules on Ru, Rh, Ir and NiAl, derived from measurements (three are those of functionals that match molecular beams, one of them RPBE), the mean absolute error was 0.41 eV (46% of the mean size) in rev-vdW-DF2, 0.50 (55%) in r²SCAN+rVV10, 0.35 (39%) in optB88-vdW and 0.16 (18%) in RPBE. On average rev-vdW-DF2 put the 7 from the gas 0.56 eV (77%) too low, the 5 splittings on the surface 0.29 eV (31%) too low and the 3 recombinations 0.28 eV (22%) too high. In rev-vdW-DF2, 29 differences between them of over 0.2 eV (0.87 on average) were 58% off, and 86% had the right sign. So rev-vdW-DF2 missed our pass mark (0.2 eV and 25%, with differences under 50% off and 85% right in sign). RPBE met it. Trends between faces are barely tested. No measured case had a halogen, a precursor or a large ligand, or was on Mo or a silicide.", "A random 162 steps were searched again on PET-MAD alone, about three times as hard and from another seed. In rev-vdW-DF2 its top was over 0.1 eV lower (about 14% of a typical barrier) in 24, and that much higher in 11. Only 10 of the lower ones were converged saddles that lead to the products, and those were at most 0.5 eV lower.", "As a test of the program alone, VASP made r²SCAN+rVV10 single points on the same structures for 1099 steps of smaller fragments without spin. Its barriers differed from our DFT code's by a mean 0.004 eV (0.6% of their mean size), and by at most 0.03."], "outcome": "The top is a saddle that was converged on DFT's forces, with a negative curvature along its mode. DFT relaxations from its two sides gave the structures before and after it. Those could stop at 0.05 eV/Å, so either may be a shelf and no true minimum.", "top_above_the_reactants_eV": {"rev-vdW-DF2": 0.54, "r²SCAN+rVV10": 0.5, "optB88-vdW": 0.62, "RPBE": 0.69, "range": "0.19 eV, 32% of their mean size (0.12 eV without RPBE)"}, "reaction_energy_eV": {"rev-vdW-DF2": -0.31, "r²SCAN+rVV10": -0.4, "optB88-vdW": -0.21, "RPBE": -0.12, "range": "0.28 eV, 108% of their mean size (0.19 eV without RPBE)", "signs": "agree"}, "rates": {"about": "By transition-state theory, at kT/h over the highest in free energy of the top and the two sides, with no tunnelling, diffusion or count of equivalent paths. Where two fragments meet, a constant is per site, and is to be multiplied by both coverages. The adsorbate's atoms vibrate harmonically on a rigid slab, with imaginary modes and those under 50 cm⁻¹ raised to that, which understates the entropy of what is loosely bound.", "°C": [200, 300, 400], "forward": {"rev-vdW-DF2_zero_point_change_to_the_top_eV": -0.13, "rev-vdW-DF2_prefactor_over_the_top_at_300_°C_per_s": "2.7e+12", "log10_rate_constant_per_s": {"rev-vdW-DF2": [8.1, 8.9, 9.4], "r²SCAN+rVV10": [8.5, 9.2, 9.7], "optB88-vdW": [7.1, 8.1, 8.8], "RPBE": [6.5, 7.5, 8.3], "range": [2.0, 1.7, 1.4], "range_without_RPBE": [1.4, 1.1, 0.9]}}, "backward": {"rev-vdW-DF2_zero_point_change_to_the_top_eV": -0.01, "rev-vdW-DF2_prefactor_over_the_top_at_300_°C_per_s": "8.0e+12", "log10_rate_constant_per_s": {"rev-vdW-DF2": [4.0, 5.6, 6.7], "r²SCAN+rVV10": [3.3, 5.0, 6.2], "optB88-vdW": [4.0, 5.6, 6.7], "RPBE": [4.3, 5.9, 7.0], "range": [1.0, 0.9, 0.8], "range_without_RPBE": [0.7, 0.6, 0.5]}}}, "in_rev-vdW-DF2": {"apart": {"cyclo[C(C(C)(CH3))CHCHC(CH3)CHCH]*": "C to 3 Ru; C to 1 Ru (×7)", "cyclo[C(C(C)(CH3))CHCHC(CH2)CHCH]*": "C to 3 Ru; C to 1 Ru (×8)", "H*": "H to 3 Ru"}, "along_the_path": {"before": {"eV_against_the_top_on_the_structures_mesh": -0.53, "parting_C13–H16_Å": 1.1, "bonded": "C to 3 Ru; C to 1 Ru (×7)"}, "top": {"eV_against_the_top_on_the_structures_mesh": 0.0, "parting_C13–H16_Å": 1.41, "bonded": "C to 3 Ru; C to 1 Ru (×8); H to 1 Ru"}, "after": {"eV_against_the_top_on_the_structures_mesh": -0.23, "parting_C13–H16_Å": 2.06, "bonded": "C to 3 Ru; C to 1 Ru (×8); H to 3 Ru"}}, "at_the_top": {"bonds_to_the_slab_Å": {"C1–Ru(s)": [1.98, 2.03, 2.1], "C2–Ru(s)": [2.18], "C7–Ru(s)": [2.34], "C8–Ru(s)": [2.2], "C10–Ru(s)": [2.29], "C12–Ru(s)": [2.22], "C13–Ru(s)": [2.36], "H16–Ru(s)": [1.81], "C17–Ru(s)": [2.26], "C19–Ru(s)": [2.27]}, "own_bonds_Å": {"C1–C2": 1.44, "C2–C3": 1.5, "C2–C7": 1.45, "C7–C8": 1.46, "C8–C10": 1.42, "C10–C12": 1.45, "C12–C13": 1.45, "C12–C17": 1.46, "C7–C19": 1.46, "C17–C19": 1.42}, "bader_charge_e": -0.85, "bader_charges_e": {"C1": -0.51, "C2": -0.06, "C3": 0.03, "C7": -0.06, "C8": -0.1, "C10": -0.1, "C12": -0.07, "C13": -0.09, "C17": -0.1, "C19": -0.1}, "work_function_eV": {"clean": 5.29, "with_it": 4.34}, "d_band_centre_of_the_bonded_atoms_when_clean_eV": -1.46, "largest_move_of_a_slab_atom_Å": 0.16, "wavenumbers_cm-1": "638i 102 115 129 148 199 240 287 309 327 353 381 401 412 442 467 496 533 565 587 605 648 690 755 772 799 835 859 895 933 955 992 1019 1026 1042 1089 1123 1213 1220 1254 1280 1303 1351 1371 1384 1393 1403 1407 1422 1431 1470 2901 2955 3001 3008 3029 3055 3068 3075 3080", "structure_Å": "C1 0.00 0.00 1.29; C2 0.13 1.15 2.16; C3 1.33 1.38 3.04; H4 1.51 2.45 3.21; H5 2.24 0.94 2.60; H6 1.16 0.91 4.02; C7 -1.03 2.02 2.16; C8 -2.35 1.41 2.19; H9 -2.41 0.38 2.53; C10 -3.52 2.21 2.19; H11 -4.46 1.77 2.51; C12 -3.43 3.66 2.20; C13 -4.62 4.45 2.44; H14 -5.45 3.92 2.91; H15 -4.46 5.45 2.84; H16 -5.36 4.83 1.31; C17 -2.10 4.28 2.26; H18 -2.04 5.31 2.62; C19 -0.93 3.47 2.26; H20 0.01 3.91 2.60; Ru(s) -1.48 -0.71 0.09; Ru(s) 1.38 -0.72 0.06; Ru(s) -0.03 1.71 0.06; Ru(s) -2.85 1.66 0.07; Ru(s) -4.18 4.08 0.15; Ru(s) -1.38 4.11 0.13"}}, "notes": ["Whatever has over nine atoms other than H is in a wider cell than the rest. Each energy is taken against its own cell's clean slab."], "run_times": ["a search for a fragment's poses with the learned potential PET-MAD (120 atoms): 739 s on 16 vCPUs (AMD EPYC).", "a search for a step's saddles with the learned potential PET-MAD (120 atoms): 1,221 s on 16 vCPUs (AMD EPYC).", "rev-vdW-DF2 search for a saddle and its ends in our DFT code, with the learned potential PET-MAD choosing the steps (120 atoms): 1,271 s on 16 vCPUs (AMD EPYC).", "rev-vdW-DF2 relaxation of a slab in our DFT code (100 atoms): 82 s on 16 vCPUs (AMD EPYC).", "rev-vdW-DF2 single point on a slab in our DFT code, with a search for lower electronic states, 3 runs (100 to 120 atoms): 47 to 779 s each on 16 vCPUs (AMD EPYC).", "r²SCAN+rVV10 single point on a slab in our DFT code, with a search for lower electronic states, 2 runs (100 to 120 atoms): 266 to 455 s each on 16 vCPUs (AMD EPYC).", "optB88-vdW single point on a slab in our DFT code, with a search for lower electronic states, 2 runs (100 to 120 atoms): 78 to 150 s each on 16 vCPUs (AMD EPYC).", "RPBE single point on a slab in our DFT code, with a search for lower electronic states, 2 runs (100 to 120 atoms): 54 to 114 s each on 16 vCPUs (AMD EPYC).", "searches for saddles and their ends with a learned potential, and not DFT (120 atoms): 20 s on one shared H100.", "rev-vdW-DF2 force constants of an adsorbate by finite differences in our DFT code, 4 runs (120 atoms): 1,127 to 1,536 s each on 16 vCPUs (AMD EPYC)."]}